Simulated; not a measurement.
{"formula": "RbNi3(CO3)4", "space_group": "R32", "property": "magnetic ground state among collinear orders", "method": {"name": "r²SCAN+U (U = 2.4 eV on Ni)", "program": "dft", "known_error": "On oxides and halides with a U in our tests, it told rightly whether a magnet has a net moment or is an antiferromagnet in 158 of 184, missed measured ordered moments by 0.3 μB on average, and gave an order to 10 of 11 that really have none. Its competing phases and elements may have used any of our builds. Put on one zero, their energies agreed within 0.13 meV per atom in nine of ten, but about one magnetic run in fifty ended in another state."}, "notes": ["The moments are spins alone, and a site's is that within a sphere whose radius is about 0.4 of its atom's shortest bond.", "The polarisation is averaged over about 0.1 eV."], "caution": "Some of these results are doubtful; see the notes after them.", "values": {"magnetic_order": "ferromagnetic", "kind_of_order_is_decided_in_this_method": true, "net_moment_μB_per_formula_unit": 5.0, "magnetisation_T": 0.27, "site_moments_μB": {"Ni": 1.67}, "spin_polarisation_at_fermi_level_percent": 100, "whole_band_gap_of_the_insulating_spin_eV": 3.92, "list_of_orders": [{"order": "parallel spins", "energy_meV_per_magnetic_atom": 0}, {"order": "spins opposed in 1/3 of the Ni–Ni pairs at 3.37 Å and 1/3 at 4.44 Å", "energy_meV_per_magnetic_atom": 21}, {"order": "spins opposed in 2/3 of the Ni–Ni pairs at 3.37 Å and 2/3 at 4.44 Å", "energy_meV_per_magnetic_atom": 21}, {"order": "spins opposed in 1/3 of the Ni–Ni pairs at 3.37 Å and all at 4.44 Å", "energy_meV_per_magnetic_atom": 31}, {"order": "spins opposed in all of the Ni–Ni pairs at 3.37 Å and 1/3 at 4.44 Å", "energy_meV_per_magnetic_atom": 40}]}, "structure": {"cell": {"a": 9.48, "c": 8.198}, "sites": [["Rb", "3a", 0, 0, 0], ["Ni", "9d", 0.5466, 0, 0], ["C", "3b", 0, 0, 0.5], ["C", "9e", 0.454, 0, 0.5], ["O", "9e", 0.5926, 0, 0.5], ["O", "9e", 0.8643, 0, 0.5], ["O", "18f", 0.0041, 0.2096, 0.2157]], "relaxed_in": "r²SCAN+U (U = 2.4 eV on Ni)", "starting_structure": "a calculated one from the Alexandria database"}, "ground_state": {"method": "r²SCAN+U", "program": "dft", "energy_above_hull_meV_per_atom": 88}, "notes_on_the_results": {"notes": ["By their coarse meshes of k-points, the list's energies can be several meV off.", "This is the lowest state found from ten collinear starts. The list's distances and energies, per Ni, are from rougher runs with fewer k-points, on the structure relaxed from parallel spins. With the two compared states relaxed and with the full k-points, the best other state lies 15.6 meV per Ni higher. The list leaves out further states, from +35 up.", "The electrons with a U may settle in several states, and this is the lowest that a search found in this cell.", "The ground state's Fermi level lies about 0.3 eV below a gap of about 3.1 eV, with 1 hole between them for every 20 atoms. A functional without exact exchange, or a high symmetry, can spread out a carrier that the real crystal traps. It is a half-metal, with its gap in the minority spin.", "The crystal comes out as a metal with its U, which suits insulators: a U favours moments, and an order of charges or orbitals that would open a gap can be missed."]}}